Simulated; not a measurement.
{"formula": "Sc2Ge2O7", "space_group": "C2/m", "property": "elastic stiffness", "method": {"name": "r²SCAN, from the stresses under strains of about 1% with the atoms relaxed, at 0 K", "program": "dft", "known_error": "In our tests of r²SCAN on semiconductors and insulators without moments, the bulk modulus was typically 6% from the measured one (167 crystals), and the shear modulus 4%, mostly too high (57)."}, "notes": ["The constants are the independent ones, in Voigt's notation, with x along a and y in the plane of a and b.", "The first three moduli are a polycrystal's, as Hill's means of Reuss's and Voigt's bounds, and they give the sound speeds and the Debye temperature. The hydrostatic bulk modulus is a single crystal's, in the limit of zero pressure. The minimum conductivity is Cahill's estimate of what vibrations alone would carry in the same solid fully disordered, at high temperature, and isn't the crystal's.", "An elastically stable crystal can still have unstable vibrations.", "The remaining notes are on the crystal's structure and ground state.", "The gap in r²SCAN is typically 20 to 30% too narrow, by our tests."], "structure": {"cell": {"a": 6.567, "b": 8.7, "c": 4.921, "beta": 102.69}, "sites": [["Sc", "4g", 0, 0.3094, 0], ["Ge", "4i", 0.2368, 0, 0.4037], ["O", "2c", 0, 0, 0.5], ["O", "4i", 0.4128, 0, 0.7295], ["O", "8j", 0.2382, 0.1669, 0.2045]], "relaxed_in": "r²SCAN", "starting_structure": "a calculated one from the Open Quantum Materials Database"}, "values": {"bulk_modulus_GPa": 155, "shear_modulus_GPa": 60.6, "young_modulus_GPa": 161, "poisson_ratio": 0.33, "elastically_stable": true, "elastic_constants_GPa": {"C11": 247, "C12": 118, "C13": 121, "C22": 201, "C23": 124, "C33": 242, "C44": 75.9, "C55": 70.1, "C66": 59.1, "C15": 5.2, "C25": 28.1, "C35": 7.4, "C46": 14.0}, "density_g_per_cm3": 4.2, "hydrostatic_bulk_modulus_GPa": 152, "bulk_modulus_bounds_GPa": [152, 157], "shear_modulus_bounds_GPa": [58.4, 62.8], "universal_anisotropy_index": 0.41, "bulk_over_shear_modulus": 2.56, "young_moduli_along_x_y_z_GPa": [162, 113, 152], "linear_compressibilities_along_x_y_z_per_TPa": [1.75, 3.1, 1.71], "longitudinal_sound_speed_km_per_s": 7.49, "transverse_sound_speed_km_per_s": 3.8, "mean_sound_speed_km_per_s": 4.26, "debye_temperature_K": 546, "minimum_lattice_thermal_conductivity_W_per_m_K": 1.6}, "ground_state": {"method": "r²SCAN", "program": "dft", "energy_above_hull_meV_per_atom": 10, "magnetic_order": "none"}, "notes_on_the_results": {"notes": ["The remaining notes are on the crystal's structure and ground state.", "The crystal lies 10 meV per atom above another structure of this formula, one from the Materials Project in space group Fd-3m."]}, "run_times": {"this_property": ["r²SCAN relaxation in a fixed cell for the elastic constants, 9 runs (11 atoms, 144 k-points): from 5 s (2 steps) to 28 s (6 steps) on 16 vCPUs (AMD EPYC), summing to 2.2 min."]}}